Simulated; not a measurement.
{"formula": "MnPtS4", "space_group": "C2/m", "property": "band gap and magnetic moments under pressure", "method": {"name": "r²SCAN+rVV10, from cells of slightly less and more volume with the shape and atoms relaxed, at 0 K", "program": "dft", "known_error": "In our tests of r²SCAN on nine mostly stiff crystals without moments, the gap's dE/d ln V was on average 1.0 eV from the measured one and its dE/dP 7 meV per GPa, though a soft crystal's error per GPa can be many times that, and those tests say nothing of a magnet's slopes."}, "notes": ["Its molecules, chains or layers are only weakly bound to one another, so the modulus, and any slope per GPa, is rough.", "The slopes leave out spin–orbit coupling, which can change them.", "The remaining notes are on the crystal's structure and ground state.", "Without a U, the gap in r²SCAN+rVV10 of a compound with moments on an open d shell can be several times too narrow.", "r²SCAN+rVV10 can choose the wrong magnetic order, or give one to a crystal that really has none."], "structure": {"cell": {"a": 12.449, "b": 3.458, "c": 5.957, "beta": 118.3}, "sites": [["Mn", "2a", 0, 0, 0], ["Pt", "2d", 0, 0.5, 0.5], ["S", "4i", 0.117, 0, 0.4457], ["S", "4i", 0.3829, 0, 0.0453]], "relaxed_in": "r²SCAN+rVV10", "starting_structure": "a calculated one from the Alexandria database"}, "values": {"gap_slope_with_pressure_meV_per_GPa": -176, "gap_slope_with_log_volume_eV": 4.61, "least_direct_gap_slope_with_log_volume_eV": 3.87, "log_moment_slope_with_log_volume": 0.24, "hydrostatic_bulk_modulus_GPa": 26.3}, "ground_state": {"method": "r²SCAN+rVV10", "program": "dft", "energy_above_hull_meV_per_atom": 28, "band_gap_eV": 0.67, "band_gap_with_spin_orbit_eV": 0.67, "magnetic_order": "antiferromagnetic"}, "notes_on_the_results": {"notes": ["With 2% less and more volume (steps of 0.02 in ln V), and the shape and atoms relaxed, in the same magnetic order, the pressure changes by +0.57 and −0.48 GPa, which is a bulk modulus of 26.3 GPa. Each 1% of volume changes a by 0.71%, b by 0.05% and c by 0.04%, and the angles too.", "The r²SCAN+rVV10 gap changes by −99 meV when squeezed and by +85 meV when stretched, so dE/d ln V is 4.61 eV and dE/dP is −175.5 meV per GPa.", "The least direct gap changes by −79 meV when squeezed and by +76 meV when stretched, so its dE/d ln V is 3.87 eV and its dE/dP is −147.3 meV per GPa.", "The integral of the spin density's size, which is 0.65 μB per atom, changes by −0.50% when squeezed and by +0.45% when stretched, so d ln m/d ln V is 0.24."]}, "run_times": {"this_property": ["r²SCAN+rVV10 relaxation in a fixed cell, 9 runs (12 atoms, 225 k-points, spin-polarised): from 10 s (1 step) to 31 s (4 steps) on 16 vCPUs (AMD EPYC), summing to 3.4 min.", "r²SCAN+rVV10 single point with band energies, 3 runs (12 atoms, 225 k-points, bands at 64 k-points, spin-polarised): 13 to 19 s each on 16 vCPUs (AMD EPYC), summing to 47 s.", "Together these used 66 vCPU-minutes."]}}